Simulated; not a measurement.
{"formula": "NaHF2", "space_group": "Pnnm", "property": "phonon spectrum", "method": {"name": "harmonic phonons by finite displacements in r²SCAN", "program": "The DFT code for the forces and phonopy 4.13 for the interpolation, with our own scripts for the force constants and sums", "known_error": "In our tests of r²SCAN on insulators without moments, the highest optical frequency at Γ, without any longitudinal shift, was typically 1.3% from the measured one (91 crystals) and the entropy at 298 K 1.2% (62), with nine in ten within about 6 and 4%, but one soft polar mode was 30% too low."}, "notes": ["The force constants are from frozen waves at 14 distinct wavevectors, on a superlattice that is at least 13 Å across.", "The LO–TO splitting is from Born charges and ε∞ found by perturbation theory with r²SCAN.", "The optical frequencies at Γ are without the shift of the longitudinal modes.", "The sums over the modes are given whether or not the crystal survives to each temperature, and leave out anharmonicity and thermal expansion.", "An instability between the calculated wavevectors could be missed, as could a weak one to a uniform strain.", "The Debye temperature is that of a Debye spectrum with the same mean frequency, and can lie far from the usual one, which rests on the sound waves.", "The dispersion's lines are in the reciprocal axes of the conventional cell, and run from Γ up to the wave that doubles the primitive cell. A point with * is interpolated, which is least sure for the lowest branches, and can make a real mode imaginary. At ζ = 0 the longitudinal modes have their shift for that direction.", "Wavevectors q are in the reciprocal axes of the conventional cell.", "The remaining notes are on the crystal's structure and ground state.", "The gap of a halide in r²SCAN is typically 25 to 35% too narrow, by our tests."], "structure": {"cell": {"a": 4.689, "b": 5.495, "c": 3.378}, "sites": [["Na", "2a", 0, 0, 0], ["H", "2c", 0, 0.5, 0], ["F", "4g", 0.1989, 0.3819, 0]], "relaxed_in": "r²SCAN", "starting_structure": "a calculated one from the Materials Cloud three-dimensional crystals database, as copied in the data set Massive Atomic Diversity"}, "values": {"has_imaginary_modes": false, "highest_frequency_cm-1": 1967, "optical_frequencies_at_gamma_cm-1": [75, 105, 147, 158, 159, 195, 200, 200, 237, 242, 251, 263, 264, 645, 656, 1199, 1210, 1236, 1252, 1463, 1512], "highest_longitudinal_frequency_at_gamma_cm-1": 1967, "frequencies_at_zone_boundary_cm-1": {"q = (0, 1/2, 0)": [53, 53, 76, 76, 146, 146, 159, 159, 187, 187, 239, 239, 240, 240, 283, 283, 650, 650, 1204, 1204, 1276, 1276, 1603, 1603], "q = (1/2, 0, 0)": [71, 71, 94, 94, 154, 154, 162, 162, 171, 171, 238, 238, 253, 253, 270, 270, 650, 650, 1204, 1204, 1277, 1277, 1740, 1740], "q = (1/2, 1/2, 0)": [73, 73, 101, 101, 128, 128, 154, 154, 225, 225, 238, 238, 252, 252, 267, 267, 654, 654, 1205, 1205, 1251, 1251, 1680, 1680], "q = (1/2, 0, 1/2)": [81, 81, 98, 98, 152, 152, 194, 194, 207, 207, 213, 213, 237, 237, 274, 274, 648, 648, 1231, 1231, 1263, 1263, 1468, 1468], "q = (0, 0, 1/2)": [96, 96, 133, 133, 135, 135, 185, 185, 204, 204, 234, 234, 249, 249, 274, 274, 648, 648, 1253, 1253, 1263, 1263, 1355, 1355], "q = (1/2, 1/2, 1/2)": [114, 114, 120, 120, 142, 142, 158, 158, 213, 213, 237, 237, 250, 250, 258, 258, 648, 648, 1252, 1252, 1263, 1263, 1458, 1458], "q = (0, 1/2, 1/2)": [119, 119, 119, 119, 142, 142, 178, 178, 210, 210, 233, 233, 262, 262, 269, 269, 649, 649, 1227, 1227, 1266, 1266, 1389, 1389]}, "dispersion_cm-1": {"(ζ, 0, 0)": {"ζ = 0": [0, 0, 0, 75, 105, 147, 158, 159, 200, 200, 233, 237, 242, 251, 263, 316, 645, 656, 1199, 1210, 1252, 1289, 1463, 1967], "ζ = 1/8*": [22, 26, 46, 76, 112, 144, 157, 159, 197, 201, 235, 237, 242, 249, 263, 312, 645, 654, 1199, 1210, 1256, 1288, 1485, 1950], "ζ = 1/4*": [42, 51, 77, 87, 128, 137, 156, 157, 188, 202, 237, 241, 241, 246, 262, 302, 647, 652, 1200, 1209, 1264, 1285, 1549, 1903], "ζ = 3/8*": [59, 75, 76, 105, 145, 146, 155, 155, 176, 192, 237, 239, 247, 254, 258, 287, 649, 651, 1202, 1207, 1271, 1281, 1641, 1831], "ζ = 1/2": [71, 71, 94, 94, 154, 154, 162, 162, 171, 171, 238, 238, 253, 253, 270, 270, 650, 650, 1204, 1204, 1277, 1277, 1740, 1740]}, "(0, ζ, 0)": {"ζ = 0": [0, 0, 0, 75, 108, 147, 158, 159, 195, 200, 224, 237, 242, 251, 264, 319, 645, 656, 1199, 1210, 1236, 1303, 1512, 1712], "ζ = 1/8*": [16, 22, 40, 74, 106, 152, 158, 159, 194, 199, 225, 238, 242, 249, 265, 317, 645, 655, 1199, 1209, 1239, 1301, 1518, 1703], "ζ = 1/4*": [31, 42, 69, 78, 102, 158, 159, 164, 187, 197, 229, 238, 241, 246, 267, 309, 647, 653, 1201, 1208, 1249, 1296, 1537, 1677], "ζ = 3/8*": [43, 60, 61, 89, 116, 159, 159, 171, 177, 193, 234, 239, 240, 243, 272, 296, 648, 651, 1202, 1206, 1262, 1288, 1567, 1641], "ζ = 1/2": [53, 53, 76, 76, 146, 146, 159, 159, 187, 187, 239, 239, 240, 240, 283, 283, 650, 650, 1204, 1204, 1276, 1276, 1603, 1603]}, "(0, 0, ζ)": {"ζ = 0": [0, 0, 0, 75, 105, 147, 158, 159, 195, 200, 200, 242, 251, 263, 264, 320, 645, 656, 1199, 1236, 1251, 1252, 1463, 1512], "ζ = 1/8*": [26, 36, 56, 100, 105, 145, 158, 164, 201, 202, 202, 241, 250, 261, 262, 317, 644, 654, 1206, 1237, 1253, 1253, 1446, 1491], "ζ = 1/4*": [50, 69, 108, 109, 136, 145, 153, 170, 203, 211, 216, 232, 252, 258, 258, 308, 644, 652, 1223, 1242, 1257, 1257, 1405, 1442], "ζ = 3/8*": [73, 102, 119, 120, 145, 152, 159, 183, 205, 215, 224, 230, 252, 253, 259, 293, 646, 651, 1240, 1252, 1258, 1263, 1365, 1388], "ζ = 1/2": [96, 96, 133, 133, 135, 135, 185, 185, 204, 204, 234, 234, 249, 249, 274, 274, 648, 648, 1253, 1253, 1263, 1263, 1355, 1355]}}, "density_of_states": {"bin_width_cm-1": 100, "percent_of_modes": [9, 28, 29, 0, 0, 0, 8, 0, 0, 0, 0, 0, 17, 1, 3, 2, 1, 1, 0, 0]}, "mean_frequency_cm-1": 510, "mean_frequency_by_element_cm-1": {"Na": 198, "H": 1307, "F": 267}, "debye_temperature_of_the_mean_frequency_K": 978, "widest_gap_cm-1": 543, "branch_groups": [{"branches": 16, "range_cm-1": [0, 320], "kinetic_energy_percent": {"F": 62, "Na": 37}}, {"branches": 2, "range_cm-1": [644, 656], "kinetic_energy_percent": {"F": 100}}, {"branches": 4, "range_cm-1": [1199, 1303], "kinetic_energy_percent": {"H": 97}}, {"branches": 2, "range_cm-1": [1355, 1967], "kinetic_energy_percent": {"H": 97}}], "zero_point_energy_meV_per_atom": 94.8, "vibrational_free_energy_meV_per_atom": {"50 K": 95, "100 K": 93, "200 K": 81, "298 K": 63, "600 K": -26, "1000 K": -194}, "vibrational_entropy_J_per_K_mol_atoms": {"50 K": 1.7, "100 K": 6.3, "200 K": 15.0, "298 K": 21.3, "600 K": 34.5, "1000 K": 45.8}, "isochoric_heat_capacity_J_per_K_mol_atoms": {"50 K": 3.9, "100 K": 9.8, "200 K": 14.8, "298 K": 16.9, "600 K": 20.9, "1000 K": 23.1}, "isochoric_specific_heat_at_298_K_J_per_g_K": 1.09, "mean_on_site_force_constant_N_per_m": {"Na": 64, "H": 105, "F": 136}, "rms_displacement_along_one_axis_at_298_K_Å": {"Na": 0.134, "H": 0.167, "F": 0.142}, "rms_displacement_along_one_axis_at_0_K_Å": {"Na": 0.068, "H": 0.126, "F": 0.073}, "rms_displacement_by_axis_at_298_K_Å": {"Na": {"a": 0.134, "b": 0.133, "c": 0.136}, "H": {"a": 0.162, "b": 0.166, "c": 0.172}, "F": {"a": 0.129, "b": 0.139, "c": 0.156}}}, "measured": ["Measured on NaHF2 (R-3m): heat capacity 75 J/(mol K) (298 K).", "Measured on NaHF2 (R-3m): highest zone-centre phonon 1500 cm⁻¹ (A2u, HF2 asymmetric stretch, broad band, vibrational and neutron spectroscopy).", "Measured on NaHF2 (R-3m): standard entropy 22.7 J/(K·mol of atoms) (298 K).", "Measured on NaHF2 (R-3m): standard entropy 90.9 J/(mol K) (298 K).", "Measured on NaHF2 (R-3m): standard entropy 90.92 J/(mol K) (298.15 K, evaluated compilation)."], "ground_state": {"method": "r²SCAN", "program": "dft", "energy_above_hull_meV_per_atom": 0, "magnetic_order": "none"}, "notes_on_the_results": {"notes": ["The zone's boundary is listed only where a wave doubles the cell. The softest mode there has 60% of its kinetic energy on F and 39% on Na, and moves the atoms mostly along c."]}, "run_times": {"this_property": ["r²SCAN single point, 40 runs: from 7 s (8 atoms, 128 k-points) to 16 s (16 atoms, 64 k-points) on 4 vCPUs (AMD EPYC), summing to 7.9 min.", "r²SCAN single point, 38 runs (32 atoms, 32 k-points): 4 to 14 s each on 16 vCPUs, summing to 5.0 min.", "r²SCAN DFPT permittivity and Born charges with their ground state (8 atoms, 120 k-points, further k-points of its own for the field's response): 14 s on 4 vCPUs (AMD EPYC).", "phonopy, phonon spectrum and thermal properties from given force constants (8 atoms): 2 s on 4 vCPUs (Intel Xeon).", "phonopy, phonon density of states from given force constants (8 atoms): 2 s on 4 vCPUs (Intel Xeon).", "phonopy, phonon dispersion from given force constants (8 atoms): 2 s on 4 vCPUs (Intel Xeon).", "Together these used 1.9 vCPU-hours."]}}